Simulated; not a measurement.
{"series": "on θ-TaN(0001), with a full layer of NH in the places of the next N: first TaCl₅ binds at N–H and loses Cl as HCl; and in this step NH₃ replaces the grafted group's Cl with NH₂, releasing HCl, with or without a helper, whose own adsorption counts in energies from the gas", "what_changes": "the helping molecule", "about": "These values are gathered from the members' own records, and the series may have further members that aren't given here. A pair of members is compared in the methods that have both. The methods disagree on it if two put it in opposite orders, each by more than any stated margin, and it's otherwise too close to tell if one is within that margin. Signs are counted likewise. A percentage is null where the mean size is within the margin. Agreement between methods doesn't show that they're right.", "quantities": [{"quantity": "the adsorption energy, in eV", "methods_and_checks": ["Plane-wave PAW DFT on slabs in the DFT code, with no zero-point terms. A learned potential proposed the structures, r²SCAN+rVV10 converged them, and any other method is a single point on those. This sort of step missed our check against measurements. Against 4 measured apparent activation energies, of silanes with silica's OH and of water with Al–CH₃, with zero-point terms added, r²SCAN+rVV10 was off by 0.27 eV on average (31% of their mean size), and too low in 2. On the same structures the error was 0.26 eV (30%) in HSE06-D3(BJ), 0.28 eV (33%) in rev-vdW-DF2, 0.48 eV (56%) in RPBE. Of 5 differences over 0.3 eV between those cases, r²SCAN+rVV10 had the right sign in 3, and was off by 0.45 eV (55%) on average. One reference was measured in supercritical CO₂, and one is our slope through two measured rates. No barrier of a metal precursor, or on a nitride, was checked. As a rough test of energies, one molecule's ligand exchanges in r²SCAN+rVV10 released this share of a whole cycle's measured heat, which includes the film's condensation: 72% for Al₂O₃. RPBE has no dispersion term, so can put a state that dispersion binds, as it does a large adsorbed molecule, far too high. The methods' agreement is therefore also counted without it."], "members": [{"member": "none", "note": "Its own record lists a doubt.", "r²SCAN+rVV10": -0.59, "rev-vdW-DF2": -0.5, "RPBE": -0.11}, {"member": "one NH₃ from the gas, which leaves bound to the hydrogen halide", "note": "Its own record lists a doubt.", "r²SCAN+rVV10": -1.09, "rev-vdW-DF2": -0.94, "RPBE": -0.22}], "agreement": {"margin": 0.03, "all methods but RPBE": {"on_each_member's_sign": {"agree": 2, "disagree": 0}, "on_each_pair's_order": {"agree": 1, "disagree": 0}}, "all methods": {"on_each_member's_sign": {"agree": 2, "disagree": 0}, "on_each_pair's_order": {"agree": 1, "disagree": 0}}, "rev-vdW-DF2 against r²SCAN+rVV10": {"on_each_member's_sign": {"agree": 2, "disagree": 0}, "on_each_pair's_order": {"agree": 1, "disagree": 0}, "mean_difference": 0.12, "mean_absolute_difference_as_percent_of_the_mean_size": 14.3, "mean_absolute_difference_in_changes_between_members_as_percent_of_their_mean_size": 12.0}, "RPBE against r²SCAN+rVV10": {"on_each_member's_sign": {"agree": 2, "disagree": 0}, "on_each_pair's_order": {"agree": 1, "disagree": 0}, "mean_difference": 0.675, "mean_absolute_difference_as_percent_of_the_mean_size": 80.4, "mean_absolute_difference_in_changes_between_members_as_percent_of_their_mean_size": 78.0}}}, {"quantity": "the reaction energy, in eV", "methods_and_checks": ["Plane-wave PAW DFT on slabs in the DFT code, with no zero-point terms. A learned potential proposed the structures, r²SCAN+rVV10 converged them, and any other method is a single point on those. This sort of step missed our check against measurements. Against 4 measured apparent activation energies, of silanes with silica's OH and of water with Al–CH₃, with zero-point terms added, r²SCAN+rVV10 was off by 0.27 eV on average (31% of their mean size), and too low in 2. On the same structures the error was 0.26 eV (30%) in HSE06-D3(BJ), 0.28 eV (33%) in rev-vdW-DF2, 0.48 eV (56%) in RPBE. Of 5 differences over 0.3 eV between those cases, r²SCAN+rVV10 had the right sign in 3, and was off by 0.45 eV (55%) on average. One reference was measured in supercritical CO₂, and one is our slope through two measured rates. No barrier of a metal precursor, or on a nitride, was checked. As a rough test of energies, one molecule's ligand exchanges in r²SCAN+rVV10 released this share of a whole cycle's measured heat, which includes the film's condensation: 72% for Al₂O₃. RPBE has no dispersion term, so can put a state that dispersion binds, as it does a large adsorbed molecule, far too high. The methods' agreement is therefore also counted without it."], "members": [{"member": "none", "note": "Its own record lists a doubt.", "r²SCAN+rVV10": 0.65, "rev-vdW-DF2": 0.63, "RPBE": 0.65}, {"member": "one NH₃ from the gas, which leaves bound to the hydrogen halide", "note": "Its own record lists a doubt.", "r²SCAN+rVV10": 0.18, "rev-vdW-DF2": 0.17, "RPBE": 0.3}], "agreement": {"margin": 0.03, "all methods but RPBE": {"on_each_member's_sign": {"agree": 2, "disagree": 0}, "on_each_pair's_order": {"agree": 1, "disagree": 0}}, "all methods": {"on_each_member's_sign": {"agree": 2, "disagree": 0}, "on_each_pair's_order": {"agree": 1, "disagree": 0}}, "rev-vdW-DF2 against r²SCAN+rVV10": {"on_each_member's_sign": {"agree": 2, "disagree": 0}, "on_each_pair's_order": {"agree": 1, "disagree": 0}, "mean_difference": -0.015, "mean_absolute_difference_as_percent_of_the_mean_size": 3.6, "mean_absolute_difference_in_changes_between_members_as_percent_of_their_mean_size": 2.1}, "RPBE against r²SCAN+rVV10": {"on_each_member's_sign": {"agree": 2, "disagree": 0}, "on_each_pair's_order": {"agree": 1, "disagree": 0}, "mean_difference": 0.06, "mean_absolute_difference_as_percent_of_the_mean_size": 14.5, "mean_absolute_difference_in_changes_between_members_as_percent_of_their_mean_size": 25.5}}}]}